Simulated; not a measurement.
{"formula": "PdAs2", "space_group": "Pnnm", "property": "orbital make-up of the electronic states", "method": {"name": "r²SCAN, with Löwdin's projections of the states", "program": "our DFT code", "known_error": "In our tests on 61 crystals, our DFT code and VASP agreed within 0.05 eV on a centre and 1 point on a share nine times in ten, but another choice of orbitals often changes a share by 10 to 60% of itself, and typically moves a centre by 0.1 eV, or by 0.3 for an early metal's d and 0.7 for a metal's p."}, "notes": ["Our DFT code projects the states on free atoms' orbitals, made orthogonal by Löwdin's method, and our own script averages over energy, so counts and shares are approximate.", "A shell's centre is the mean energy of the middle 80% of its filled states, over all its element's atoms, and its marks are the means around their 10% and 90% points. Its count includes its share of the bonds, so a formally empty shell has one too.", "Energies are from the Fermi level, and states are counted down to −12 eV, or −17 for As 4s and As 4p. A shell may have gaps between its marks, so its centre is a mean and needn't be a level. Weight in a distant band can pull a mark far out, and the centre too.", "Densities of states are of both spins, and are converged to about 5%, except beside narrow peaks and in dips. Those at the Fermi level are averaged over about 0.1 eV, so beside a steep edge they take in its tail.", "The rest of the states lies in shells that aren't named, such as most elements' outer s, or in no orbital, as between the atoms. Most metals' empty p shells aren't projected on, so their neighbours' counts and shares take in part of that weight."], "caution": "The crystal's structure or ground state is in some doubt; see the notes after the results.", "values": {"filled_shells": {"Pd 4d": {"electrons_per_atom": 9.0, "centre_eV": -4.23, "lower_mark_eV": -5.8, "upper_mark_eV": -2.7}, "As 4s": {"electrons_per_atom": 1.7, "centre_eV": -11.18, "lower_mark_eV": -13.2, "upper_mark_eV": -5.6}, "As 4p": {"electrons_per_atom": 3.4, "centre_eV": -3.57, "lower_mark_eV": -7.2, "upper_mark_eV": -1.0}}, "states_at_the_fermi_level_per_eV_per_atom": 0.26, "mean_states_per_eV_per_atom_in_ranges_from_the_fermi_level": {"−1.5 to 0 eV": 0.36, "−0.3 to 0 eV": 0.24, "0 to 0.3 eV": 0.32, "0 to 1.5 eV": 0.37}, "shares_at_the_fermi_level_percent": {"As 4p": 68, "Pd 4d": 19, "As 4s": 10, "the rest": 4}, "states_at_the_fermi_level_per_eV_per_atom_of_its_element": {"Pd 4d": 0.14, "As 4s": 0.038, "As 4p": 0.26}}, "structure": {"cell": {"a": 4.853, "b": 6.059, "c": 3.843}, "sites": [["Pd", "2a", 0, 0, 0], ["As", "4g", 0.1992, 0.3788, 0]], "relaxed_in": "r²SCAN", "starting_structure": "a calculated one from the Alexandria database"}, "ground_state": {"method": "r²SCAN", "program": "our DFT code", "energy_above_hull_meV_per_atom": 22, "magnetic_order": "none"}, "notes_on_the_results": {"notes": ["Within 1.5 eV of the Fermi level the density of states, per eV and atom and averaged over about 0.1 eV, is highest (0.56) at −1.30 eV. Within 1.5 eV of the Fermi level it is lowest (0.24) at −0.20 eV.", "The remaining notes are on the crystal's structure and ground state.", "The crystal lies 22 meV per atom above another structure of this formula, a measured one (COD 9012346) in space group Pa-3."]}, "run_times": {"this_property": ["Our DFT code, r²SCAN single point with density of states (6 atoms, 432 k-points, 2,618-point k-mesh for the density of states): 22 s on 16 vCPUs (Intel Xeon)."]}}